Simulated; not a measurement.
{"title": "CH₃Cl breaking its C–Cl bond, on bare CoSi₂(111), ending in a Si–Co–Si trilayer", "sort": "an etchant's dissociation", "process": "chemical etching, by neutral molecules or atoms in a vacuum, with no ions, light or solvent", "equation": "the surface + CH₃Cl(g) → CH₃ (on 1 Si) + Cl (on 1 Si)", "notation": "A star marks an atom that is bound to the rest of the solid, a dot a dangling bond, and (g) one molecule or atom in the gas.", "surface": "bare CoSi₂(111), ending in a Si–Co–Si trilayer.", "molecules": ["CH₃Cl, chloromethane"], "series": [{"series": "A molecule breaks one of its bonds on a bare surface (the surface: bare CoSi₂(111), ending in a Si–Co–Si trilayer)", "what_changes": "the etchant", "here": "CH₃Cl"}, {"series": "A molecule breaks one of its bonds on a bare surface (the etchant: CH₃Cl)", "what_changes": "the surface and its site", "here": "bare CoSi₂(111), ending in a Si–Co–Si trilayer"}], "method": {"slab": "The slab was cut from the bulk crystal, with 3 Si–Co–Si trilayers. The lowest is held at the bulk's places. For this record DFT relaxed all but the 27 held atoms of the slab's 81 (Co₂₇Si₅₄), in a periodic cell of 11.26 by 11.26 Å at 120° (1.10 nm²) that is 25 Å high.", "dft": "Plane-wave PAW DFT, with a cutoff of 510 eV (around which the plane waves fade out), a 3×3 mesh of k-points shifted from Γ by 0.5 and 0.5 of a step, Gaussian smearing of 0.2 eV and a dipole correction. Each gas is one molecule in a box, at the same cutoff. Structures were converged on r²SCAN+rVV10's own forces, to 0.03 eV/Å unless a doubt says otherwise, by our optimiser, in which a learned potential only chooses the next point. Each energy is then a single point with a search for lower electronic states, magnetic ones included. The values in rev-vdW-DF2 and RPBE are such single points on r²SCAN+rVV10's structures, and not those methods' own minima or saddles. RPBE has no dispersion term, so can put a state that dispersion binds, as it does a large adsorbed molecule, far too high.", "search": "Paths were searched with the potential PET-MAD (PET-MAD-S 1.6, learned from r²SCAN without spin), with D3(BJ) added. From 6 choices of reacting atoms it relaxed 96 poses with the bonds half made, tried to climb from 17 of them to saddles, and drove the bonds from 10 other starts, and found 15 paths, repeats included. The choices were of these sorts: with only Cl drawn to Si; with only Cl drawn to Co; with Cl drawn to Co and C to Si; with Cl drawn to Si and C to Co; with Cl drawn to Si and C to Si; with Cl drawn to Co and C to Co. 6 of the lowest paths were then tried in DFT. The record gives one that runs downhill from the gas if there is one, and otherwise the lowest, preferring those without side reactions. Each saddle has a negative curvature in DFT, and was followed down on both sides. A lower path, or another reaction altogether, may exist. Any barrier between the gas and the path's start wasn't searched for in DFT. Beside those counts, a second search from 40 new starts, with another learned potential, offered DFT no further path. The lowest product was sought from poses of the whole gas, and then by 396 relaxations in another learned potential, with the fragments set down at random sites or as in like cases' products. DFT relaxed 6 of the forms that those searches gave. The times that are listed leave out those searches' runs on the potentials.", "zero_point_terms": "They are harmonic, from the vibrations of 17 atoms at and around the reacting bonds, with all the others held.", "warnings": "The optimiser's points go through the program's interface for dynamics, which can warn of a trajectory's energy whenever the search jumps to an unrelated structure. A real change of electronic state at a given structure shows against its single point, and is then listed as a doubt."}, "known_errors": ["This sort of step hasn't been checked against measurements. Where 17 saddles from the same search were set against experiments, mostly for small molecules on silicon and metals, r²SCAN+rVV10's energy from the gas was off by 0.38 eV on average (70% of their mean size), and too low in 16. In a related check of 14 measured bonds of H, O, Cl and I atoms to metals, r²SCAN+rVV10 overbound by a mean 12% (28% in the four with a halogen), where RPBE erred by 5%.", "In a random 44 steps with a whole barrier, a harder search from another seed moved that by a mean 0.04 eV (3%), and lowered no highest saddle by over 0.05 eV, but in two it found only a barrier 0.3 or 0.5 eV (5 or 48%) higher. Of eight with a partial or stray path, it lowered one by 1.05 eV (75% of those barriers' mean). Of 11 with no barrier, it gave a saddle in one. ", "Energies are electronic ones, extrapolated to no smearing, with no zero-point, thermal or entropy terms and no spin–orbit coupling. They hold for this slab and coverage, and the slab's size wasn't varied for this case."], "doubts": ["Some of these results are doubtful; see the notes after them."], "reacting_bonds": {"mechanism_searched": "One C–Cl bond parts. The halves were drawn towards open atoms of the surface, but are free to end anywhere, or to part further.", "site_and_mechanism": "with Cl drawn to Si and C to Si", "bonds_to_break": ["Cl86–C82"], "pairs_that_the_search_drew_together": ["Si73–Cl86", "Si74–C82"]}, "outcome": "One saddle was found on the path.", "values": [{"quantity": "barrier", "definition": "The energy of the saddle less that of the path's start.", "eV": {"r²SCAN+rVV10": 0.88, "rev-vdW-DF2": 0.9, "RPBE": 1.13}, "agreement": "The slab's 2 methods with dispersion span 0.02 eV, or 2% of r²SCAN+rVV10's value.", "zero_point_term_to_add_eV": {"r²SCAN+rVV10": -0.06}}, {"quantity": "saddle's energy from the gas", "definition": "The energy of the saddle less that of the reactants apart. It's negative where the saddle lies below the gas's level.", "eV": {"r²SCAN+rVV10": 0.56, "rev-vdW-DF2": 0.66, "RPBE": 1.38}, "agreement": "The slab's 2 methods with dispersion agree on the sign, and span 0.10 eV, or 18% of r²SCAN+rVV10's value. RPBE, without dispersion, has the same sign as r²SCAN+rVV10.", "zero_point_term_to_add_eV": {"r²SCAN+rVV10": -0.03}}, {"quantity": "reverse barrier", "definition": "The energy of the saddle less that of the path's end.", "eV": {"r²SCAN+rVV10": 2.7, "rev-vdW-DF2": 2.39, "RPBE": 2.38}, "agreement": "The slab's 2 methods with dispersion span 0.31 eV, or 11% of r²SCAN+rVV10's value.", "zero_point_term_to_add_eV": {"r²SCAN+rVV10": -0.03}}, {"quantity": "largest rise", "definition": "Each method's own largest rise from one state to a later one, between the reactants and the products, among the states that it calculated. In r²SCAN+rVV10 it's from the path's start to the saddle.", "eV": {"r²SCAN+rVV10": 0.88, "rev-vdW-DF2": 0.9, "RPBE": 1.38}, "agreement": "The slab's 2 methods with dispersion span 0.02 eV, or 2% of r²SCAN+rVV10's value.", "zero_point_term_to_add_eV": {"r²SCAN+rVV10": -0.06}}, {"quantity": "adsorption energy", "definition": "The energy of the path's start less that of the reactants apart. It's negative where the gas binds, before it reacts. Only places near the reacting sites were searched.", "eV": {"r²SCAN+rVV10": -0.32, "rev-vdW-DF2": -0.24, "RPBE": 0.25}, "agreement": "The slab's 2 methods with dispersion agree on the sign, and span 0.08 eV, or 25% of r²SCAN+rVV10's value. RPBE, without dispersion, has the opposite sign to r²SCAN+rVV10.", "zero_point_term_to_add_eV": {"r²SCAN+rVV10": 0.03}}, {"quantity": "reaction energy", "definition": "The energy of the path's end less that of the reactants apart. It's negative where the step releases energy. The product is the minimum in which this path ends, and may not be the lowest.", "eV": {"r²SCAN+rVV10": -2.15, "rev-vdW-DF2": -1.73, "RPBE": -1.0}, "agreement": "The slab's 2 methods with dispersion agree on the sign, and span 0.42 eV, or 20% of r²SCAN+rVV10's value. RPBE, without dispersion, has the same sign as r²SCAN+rVV10.", "zero_point_term_to_add_eV": {"r²SCAN+rVV10": 0.01}}], "rate_constants": {"about": "log₁₀ of rates in s⁻¹ over one saddle at one site, by harmonic transition-state theory. Each takes its method's energies, and r²SCAN+rVV10's quantum vibrations of the atoms that the zero-point terms cover, with those under 50 cm⁻¹ raised to that. The spread is that of the methods with dispersion. It isn't the whole error, since tunnelling, other paths, anharmonic motion and the other atoms' entropy are left out. None is given where a barrier is too low for the theory, or from a molecule that the method binds by under 3kT. They haven't been checked against measurements, and aren't rates of growth or etching.", "tables": [{"of": "From the gas over the saddle. It's for a free site and an ideal gas at 1 Torr, and holds while adsorbed molecules mostly desorb again. None is given where they would mostly fill the site.", "rates": [{"celsius": 25, "log10_per_second": {"r²SCAN+rVV10": -7.6, "rev-vdW-DF2": -9.4, "RPBE": -21.6}, "spread_in_decades": 1.8}, {"celsius": 250, "log10_per_second": {"r²SCAN+rVV10": -3.5, "rev-vdW-DF2": -4.5, "RPBE": -11.4}, "spread_in_decades": 1.0}, {"celsius": 600, "log10_per_second": {"r²SCAN+rVV10": -1.0, "rev-vdW-DF2": -1.6, "RPBE": -5.8}, "spread_in_decades": 0.6}]}, {"of": "From the path's start over the saddle. The molecule can desorb instead, so this doesn't rank gases by how readily they react.", "rates": [{"celsius": 25, "log10_per_second": {"r²SCAN+rVV10": -2.2, "rev-vdW-DF2": -2.5, "RPBE": null}, "spread_in_decades": 0.3}, {"celsius": 250, "log10_per_second": {"r²SCAN+rVV10": 3.8, "rev-vdW-DF2": 3.7, "RPBE": null}, "spread_in_decades": 0.1}, {"celsius": 600, "log10_per_second": {"r²SCAN+rVV10": 7.1, "rev-vdW-DF2": null, "RPBE": null}}]}, {"of": "Backwards from the path's end over the saddle.", "rates": [{"celsius": 25, "log10_per_second": {"r²SCAN+rVV10": -32.6, "rev-vdW-DF2": -27.3, "RPBE": -27.2}, "spread_in_decades": 5.3}, {"celsius": 250, "log10_per_second": {"r²SCAN+rVV10": -13.1, "rev-vdW-DF2": -10.0, "RPBE": -9.9}, "spread_in_decades": 3.1}, {"celsius": 600, "log10_per_second": {"r²SCAN+rVV10": -2.6, "rev-vdW-DF2": -0.8, "RPBE": -0.8}, "spread_in_decades": 1.8}]}]}, "notes": ["A separate search over sites and conformers found no product of this equation alone that lies more than 0.05 eV below this path's."], "states": {"about": "All of these are r²SCAN+rVV10's, unless a key names another method. An atom's number is its place in the cell, and a bonded neighbour is any atom within about 1.3 times the sum of the covalent radii, which at a saddle can be a mere contact. Energies count from the surface before the step, with any arriving gas far away. An imaginary wavenumber is from DFT's curvature along a direction that the optimiser's model gave, so its size is a lower limit. Stiff vibrations are the harmonic ones above 1300 cm⁻¹, of the atoms around the reacting bonds alone. Bader's charges are left out where their basins were doubtful, and on a slab with covalent bonds between like atoms, where their signs can mislead. Löwdin's are on another scale, and are too positive by the electrons that their orbitals miss, as their mean shows. Atoms' moments are Hirshfeld's. Where a molecule has no bound empty level, its LUMO is a state of its box. The dipole is the whole cell's, and is positive where its positive end is on top.", "in_order": [{"state": "the surface before the step", "is": "a minimum", "bonded_neighbours_Å": {"Si73": "Co65 2.26, Co68 2.26, Co64 2.27, Si56 2.60, Si61 2.60, Si55 2.61", "Si74": "Co66 2.26, Co69 2.26, Co65 2.27, Si57 2.60, Si62 2.60, Si56 2.61"}, "loewdin_charges_e": {"Si73": -0.08, "Si74": -0.08, "mean of all atoms": 0.12}, "work_function_eV": 5.33, "dipole_e_Å": -0.06}, {"state": "the arriving gas", "is": "a molecule of CH₃Cl", "lengths_Å": {"Cl86–C82": 1.78}, "stiff_vibrations_per_cm": [1375, 1478, 1480, 3066, 3168, 3169], "bonded_neighbours_Å": {"C82": "H85 1.09, H84 1.09, H83 1.09, Cl86 1.78", "Cl86": "C82 1.78"}, "loewdin_charges_e": {"C82": -0.39, "Cl86": -0.08, "mean of all atoms": 0.05}, "homo_lumo_gap_eV": {"r²SCAN+rVV10": 7.02}}, {"state": "the path's start", "is": "a minimum", "energy_eV": -0.32, "lengths_Å": {"Cl86–C82": 1.8, "Si73–Cl86": 2.67, "Si74–C82": 3.99}, "stiff_vibrations_per_cm": [1363, 1458, 1462, 3050, 3157, 3183], "bonded_neighbours_Å": {"Si73": "Co65 2.25, Co68 2.25, Co64 2.26, Si61 2.57, Si55 2.57, Si56 2.59, Cl86 2.67", "Si74": "Co66 2.26, Co69 2.26, Co65 2.27, Si56 2.60, Si57 2.60, Si62 2.61", "C82": "H83 1.09, H85 1.09, H84 1.09, Cl86 1.80", "Cl86": "C82 1.80, Si73 2.67"}, "loewdin_charges_e": {"Si73": 0.01, "Si74": -0.13, "C82": -0.39, "Cl86": 0.08, "mean of all atoms": 0.11}, "work_function_eV": 4.61, "dipole_e_Å": 0.36}, {"state": "the saddle", "is": "a saddle", "energy_eV": 0.56, "lengths_Å": {"Cl86–C82": 2.35, "Si73–Cl86": 2.19, "Si74–C82": 2.89}, "imaginary_wavenumber_per_cm": 444, "stiff_vibrations_per_cm": [1379, 1429, 3085, 3260, 3329], "bonded_neighbours_Å": {"Si73": "Cl86 2.19, Co64 2.27, Co68 2.27, Co65 2.30, Si61 2.55, Si55 2.57, Si56 2.60", "Si74": "Co66 2.24, Co69 2.27, Co65 2.32, Si57 2.58, Si56 2.59, Si62 2.62", "C82": "H85 1.07, H84 1.08, H83 1.09", "Cl86": "Si73 2.19"}, "loewdin_charges_e": {"Si73": 0.17, "Si74": -0.09, "C82": -0.38, "Cl86": -0.08, "mean of all atoms": 0.11}, "moments_muB": {"cell": 0.08, "Si73": 0.0, "Si74": -0.02, "C82": 0.21, "Cl86": 0.02}, "work_function_eV": 4.8, "dipole_e_Å": 0.25}, {"state": "the path's end", "is": "a minimum", "energy_eV": -2.15, "lengths_Å": {"Cl86–C82": 3.73, "Si73–Cl86": 2.09, "Si74–C82": 1.89}, "stiff_vibrations_per_cm": [1427, 1428, 3014, 3107, 3117], "bonded_neighbours_Å": {"Si73": "Cl86 2.09, Co64 2.28, Co65 2.30, Co68 2.30, Si56 2.54, Si55 2.56, Si61 2.57", "Si74": "C82 1.89, Co66 2.31, Co69 2.33, Co65 2.33, Si56 2.56, Si57 2.57, Si62 2.59", "C82": "H84 1.09, H83 1.09, H85 1.09, Si74 1.89", "Cl86": "Si73 2.09"}, "loewdin_charges_e": {"Si73": 0.26, "Si74": 0.3, "C82": -0.71, "Cl86": -0.22, "mean of all atoms": 0.11}, "work_function_eV": 5.15, "dipole_e_Å": 0.02}]}, "structures": {"about": "Positions in Å of the reacting groups and the atoms that hold them, with the vacuum along +z. The minima and saddles are r²SCAN+rVV10's. The slab is periodic in its plane, so two bonded atoms may be printed a cell apart.", "the path's start": "Si55 1.90 7.57 12.14; Si56 0.01 10.85 12.13; Si57 -1.86 14.08 12.14; Si61 -1.88 7.57 12.14; Si62 -3.75 10.83 12.13; Co64 0.01 6.49 12.84; Co65 -1.86 9.75 12.89; Co66 -3.74 12.99 12.94; Co68 1.88 9.75 12.90; Co69 0.01 13.00 12.95; Si73 0.00 8.65 13.51; Si74 -1.87 11.91 13.58; C82 -0.17 10.05 16.67; H83 0.12 10.10 17.72; H84 0.50 10.64 16.05; H85 -1.20 10.34 16.53; Cl86 0.00 8.34 16.16", "the saddle": "Si55 1.90 7.57 12.15; Si56 0.01 10.86 12.16; Si57 -1.87 14.09 12.14; Si61 -1.87 7.56 12.16; Si62 -3.77 10.85 12.13; Co64 0.01 6.47 12.84; Co65 -1.88 9.75 12.79; Co66 -3.76 12.99 12.95; Co68 1.87 9.75 12.87; Co69 0.01 13.02 12.94; Si73 0.00 8.64 13.50; Si74 -1.88 11.94 13.57; C82 -0.97 10.61 15.97; H83 -0.91 10.98 16.99; H84 -0.20 10.92 15.29; H85 -1.90 10.19 15.63; Cl86 -0.12 8.44 15.68", "the path's end": "Si55 1.91 7.58 12.17; Si56 0.02 10.86 12.21; Si57 -1.86 14.09 12.17; Si61 -1.87 7.55 12.13; Si62 -3.76 10.85 12.14; Co64 0.01 6.48 12.81; Co65 -1.88 9.74 12.73; Co66 -3.77 13.02 12.82; Co68 1.91 9.76 12.83; Co69 0.04 13.03 12.85; Si73 0.00 8.66 13.49; Si74 -1.88 11.92 13.56; C82 -1.92 11.87 15.44; H83 -2.01 12.89 15.83; H84 -1.00 11.42 15.82; H85 -2.78 11.29 15.78; Cl86 -0.04 8.66 15.58"}, "notes_on_the_results": {"doubts": ["The single point of the saddle has a force of 0.20 eV/Å, where the run that made its structure had 0.02. That run had no spin, and the single point has moments.", "The program warned of the electronic state or energy of the saddle (uncompensated moments)."]}, "run_times": ["search for the step's paths with the learned potential PET-MAD and D3(BJ) (86 atoms): 1,705 s on 16 vCPUs (Intel Xeon).", "starts for a second search with the learned potential PET-MAD and D3(BJ) (86 atoms): 235 s on 8 vCPUs (Intel Xeon).", "searches for saddles and their ends with a learned potential, and not DFT (86 atoms): 28 s on one shared H100.", "r²SCAN+rVV10 relaxation, with the learned potential PET-MAD choosing the steps, 10 runs (81 to 86 atoms): 96 to 757 s each on 16 vCPUs (AMD EPYC, AMD EPYC 9755, Intel Xeon, Intel Xeon 6975P-C, Intel Xeon Platinum 8488C).", "r²SCAN+rVV10 single point, with a search for lower electronic states, 13 runs (81 to 86 atoms): 382 to 1,496 s each on 16 vCPUs (AMD EPYC, AMD EPYC 9755, Intel Xeon, Intel Xeon 6975P-C).", "r²SCAN+rVV10 relaxation of a molecule in the DFT code, with the learned potential PET-MAD choosing the steps (5 atoms): 14 s on 8 vCPUs (AMD EPYC).", "r²SCAN+rVV10 single point of a molecule in the DFT code, with a search for lower electronic states (5 atoms): 18 s on 8 vCPUs (AMD EPYC).", "r²SCAN+rVV10 search for saddles and their ends in the DFT code, with the learned potential PET-MAD choosing the steps (86 atoms): 5,274 s on 16 vCPUs (Intel Xeon).", "rev-vdW-DF2 single point of a molecule in the DFT code, with a search for lower electronic states (5 atoms): 15 s on 8 vCPUs (AMD EPYC).", "RPBE single point of a molecule in the DFT code, with a search for lower electronic states (5 atoms): 9 s on 8 vCPUs (AMD EPYC).", "rev-vdW-DF2 single point, with a search for lower electronic states (81 atoms): 424 s on 16 vCPUs (AMD EPYC).", "RPBE single point, with a search for lower electronic states (81 atoms): 638 s on 16 vCPUs (Intel Xeon).", "rev-vdW-DF2 single points on 3 structures in the DFT code, with a search for lower electronic states (86 atoms): 674 s on 16 vCPUs (AMD EPYC).", "RPBE single points on 3 structures in the DFT code, with a search for lower electronic states (86 atoms): 841 s on 16 vCPUs (AMD EPYC).", "r²SCAN+rVV10 force constants by finite differences in the DFT code, 4 runs (81 to 86 atoms): 1,337 to 5,866 s each on 16 vCPUs (AMD EPYC, Intel Xeon).", "r²SCAN+rVV10 force constants by finite differences in the DFT code (5 atoms): 63 s on 8 vCPUs (AMD EPYC)."]}